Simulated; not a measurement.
{"formula": "LaRh1.5Co0.5Ge2", "space_group": "I4/mmm", "property": "random alloy", "of": {"alloy": "La(Rh1-xCox)2Ge2", "x": 0.25}, "method": {"name": "r²SCAN on a special quasirandom cell of 60 atoms, at 0 K and without the entropy of mixing", "program": "The DFT code, and icet 4.0 for the arrangement", "known_error": "We have no test on such alloys, and in our tests on eight alloys of two metals, the mixing energy missed the measured or fitted one by 17 meV per atom on average, and by 48 in Cu–Au."}, "notes": ["In our tests on metals, r²SCAN made strong magnets' moments 14% too large on average, and gave moments to many that have no magnetic order, which can also shift a mixing energy.", "The distances are means over each shared site's 4 nearest atoms.", "The formation energy is relative to double hcp La, ferromagnetic fcc Co (lower in r²SCAN than its usual form), fcc Rh and diamond Ge.", "r²SCAN puts the magnetic metals Cr, Fe and Co too low in energy beside many of their compounds, so one that has been made can seem unstable, most of all where that element is among its competing phases. In our tests, the formation energies of CoSb, Co₂P, Zr₂Co, HfCo₂, FeGe, FeSi and Cr₃Si lay about 0.1 to 0.2 eV per atom above measured ones, but those of Pt's alloys with Cr or Fe (CrPt₃, FePt, FePt₃ and Fe₃Pt) lay about as far below."], "values": {"mixing_energy_meV_per_atom": 0.0, "interaction_parameter_eV_per_shared_site": 0.0, "formation_energy_eV_per_atom": -0.859, "net_spin_moment_μB_per_atom": null, "mean_sizes_of_spin_moments_in_atomic_spheres_μB": {"Co": 1.3}, "density_g_per_cm3": 8.44, "volume_Å3_per_atom": 18.41, "volume_above_vegards_law_percent": 0.3, "mean_nearest_neighbour_distances_Å": {"Rh–Ge": 2.46, "Co–Ge": 2.38}}, "structure": {"cell": {"a": 4.214, "c": 10.364}, "sites": [["La", "2a", 0, 0, 0], [{"Rh": 0.75, "Co": 0.25}, "4d", 0, 0.5, 0.25], ["Ge", "4e", 0, 0, 0.3687]], "relaxed_in": "r²SCAN", "starting_structure": "one between the relaxed LaRh2Ge2 and LaCo2Ge2, both begun in the structure of LaRh2Ge2, which is a calculated one from the Materials Project"}, "ground_state": {"method": "r²SCAN", "program": "dft", "energy_above_hull_meV_per_atom": 0}, "notes_on_the_results": {"notes": ["The mixing energy takes the end members on the cell's own k-points, and would be 0.0 meV per atom with them on their usual meshes. In our tests on small cells of metals, the k-points left errors of up to 4 meV per atom in the mixing energy.", "The cell's spins were started in the antiferromagnetic order that was found for LaCo2Ge2. No other start was tried, so a lower state may exist, and a real alloy's spins may be disordered. The mixing energy is taken from each end member's own lowest state, which for LaRh2Ge2 has no moments.", "The cell's net moment of 0.03 μB per atom doesn't count as a value, since it depends on how this one arrangement shares the atoms between the two directions of spin.", "The structure is the supercell's average, in LaRh2Ge2's symmetry, and the atoms lie up to 0.13 Å from its sites. A learned potential took the relaxation's first steps, and DFT finished it."]}, "run_times": {"this_property": ["r²SCAN single point, 12 runs: from 7 s (5 atoms, 400 k-points, light settings) to 14 s (10 atoms, 196 k-points, spin-polarised, light settings) on 4 vCPUs (AMD EPYC), summing to 2.1 min.", "r²SCAN relaxation, 2 runs (5 atoms): 15 s (400 k-points, 5 steps) and 22 s (972 k-points, 4 steps) on 4 vCPUs (AMD EPYC).", "r²SCAN single point with band energies (5 atoms, 512 k-points, bands at 210 k-points): 14 s on 4 vCPUs (AMD EPYC).", "The learned potential PET-OMat, first guess at the structure, which DFT may not use (5 atoms): 8 s on 4 vCPUs (AMD EPYC).", "r²SCAN single point, 14 runs: from 6 s (5 atoms, 400 k-points, light settings) to 20 s (10 atoms, 216 k-points, spin-polarised, light settings) on 4 vCPUs (AMD EPYC), summing to 3.0 min.", "r²SCAN single point, 10 runs: from 7 s (10 atoms, 256 k-points, spin-polarised, light settings) to 9.7 min (60 atoms, 120 k-points, spin-polarised) on 16 vCPUs (AMD EPYC), summing to 13 min.", "r²SCAN relaxation (5 atoms, 512 k-points, spin-polarised, 6 steps): 32 s on 4 vCPUs (AMD EPYC).", "r²SCAN relaxation, 6 runs (spin-polarised): from 12 s (5 atoms, 1,125 k-points, 4 steps) to 11 min (60 atoms, 48 k-points, 5 steps) on 16 vCPUs (AMD EPYC), summing to 13 min.", "r²SCAN single point with band energies (10 atoms, 576 k-points, bands at 207 k-points, spin-polarised): 28 s on 16 vCPUs (AMD EPYC).", "The learned potential PET-OMat, relaxations of the shaken end members, with the choice of their supercell (60 atoms): 27 s on 4 vCPUs (AMD EPYC).", "icet and the learned potential PET-OMat, search for a special quasirandom structure, and its relaxation to start DFT from (60 atoms): 30 s on 4 vCPUs (AMD EPYC).", "Together these used 7.6 vCPU-hours.", "Its runs, timed or not, include those on its pure end members."]}}